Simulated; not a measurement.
{"formula": "Cs2VCl4F2", "space_group": "C2/m", "property": "orbital make-up of the electronic states", "method": {"name": "r²SCAN+U+rVV10 (U = 1 eV on V), with Löwdin's projections of the states", "program": "our DFT code", "known_error": "In our tests on eleven compounds of Cr to Ni, VASP's U, which acts on other orbitals than our DFT code's, gave the d states 1 to 9 points more of the valence edge, in one made the lowest empty state another band's, and moved the d states' centre up by up to 0.4 eV and the anion's p down by up to 0.6 in the five where those were compared, while another choice of orbitals often changes a share by 10 to 60% of itself."}, "notes": ["Our DFT code projects the states on free atoms' orbitals, made orthogonal by Löwdin's method, and our own script averages over energy, so counts and shares are approximate.", "A shell's centre is the mean energy of the middle 80% of its filled states, over all its element's atoms, and its marks are the means around their 10% and 90% points. Its count includes its share of the bonds, so a formally empty shell has one too.", "What a shell has below the lowest energy that is counted, as in the 2s bands of N, O and F, is left out, so its count can be short.", "Energies are from the valence-band top, and states are counted down to −12 eV, or −17 for Cs 5p. A shell may have gaps between its marks, so its centre is a mean and needn't be a level. Weight in a distant band can pull a mark far out, and the centre too.", "The U lowers the filled states of the shell that it acts on and raises the empty ones, so these figures depend on its size.", "The shares of the highest filled and the lowest empty state are means over any states that are degenerate with them. Those within 0.3 eV can differ, since a flatter band nearby can outweigh that state.", "The rest of the states lies in shells that aren't named, such as most elements' outer s, or in no orbital, as between the atoms. Most metals' empty p shells aren't projected on, so their neighbours' counts and shares take in part of that weight.", "The empty d shell of Cs isn't projected on, so the other atoms' shares take in part of that weight.", "These states are calculated without spin–orbit coupling, which would split Cs 5p.", "The remaining notes are on the crystal's structure and ground state.", "In our tests on five chlorides and bromides, the gap in r²SCAN with a U was up to 1.5 eV too narrow. We have tested no fluoride, whose gap may be several eV too narrow.", "r²SCAN+U+rVV10 can choose the wrong magnetic order, or give one to a crystal that really has none.", "A U can give moments to a compound with one d electron that really has none, as it does the metal SrVO₃, and VO₂, whose ions really pair."], "caution": "The crystal's structure or ground state is in some doubt; see the notes after the results.", "structure": {"cell": {"a": 11.602, "b": 7.106, "c": 5.697, "beta": 100.36}, "sites": [["Cs", "4i", 0.3332, 0, 0.669], ["V", "2a", 0, 0, 0], ["Cl", "8j", 0.0924, 0.2352, 0.8095], ["F", "4i", 0.1213, 0, 0.2413]], "relaxed_in": "r²SCAN+U+rVV10 (U = 1 eV on V)", "starting_structure": "a calculated one from the Alexandria database"}, "values": {"filled_shells": {"Cs 5p": {"electrons_per_atom": 6.0, "centre_eV": -6.18, "lower_mark_eV": -6.4, "upper_mark_eV": -5.4}, "V 3d": {"electrons_per_atom": 3.0, "centre_eV": -2.92, "lower_mark_eV": -5.2, "upper_mark_eV": -0.1}, "Cl 3p": {"electrons_per_atom": 5.6, "centre_eV": -1.44, "lower_mark_eV": -3.2, "upper_mark_eV": -0.5}, "F 2p": {"electrons_per_atom": 5.5, "centre_eV": -4.16, "lower_mark_eV": -5.5, "upper_mark_eV": -2.9}}, "shares_within_0.3_eV_of_the_valence_band_top_percent": {"Cl 3p": 53, "V 3d": 45, "the rest": 3}, "shares_within_0.3_eV_of_the_conduction_band_bottom_percent": {"V 3d": 78, "F 2p": 13, "Cl 3p": 7, "the rest": 2}, "shares_of_the_highest_filled_state_percent": {"V 3d": 50, "Cl 3p": 48, "the rest": 2}, "shares_of_the_lowest_empty_state_percent": {"V 3d": 80, "F 2p": 13, "Cl 3p": 5, "the rest": 2}}, "ground_state": {"method": "r²SCAN+U+rVV10", "program": "our DFT code", "energy_above_hull_meV_per_atom": 2, "magnetic_order": "antiferromagnetic", "kind_of_order_is_decided_in_this_method": false}, "notes_on_the_results": {"notes": ["The highest energy at which Cs 5p holds most of the states is −5.94 eV, and the next band begins 0.40 eV above that.", "The remaining notes are on the crystal's structure and ground state.", "The magnetic order is undecided, since the lowest states are too close to rank with confidence.", "The gap depends on the order: in r²SCAN+U+rVV10 and on the same k-points, another state, with a net moment of 1.0 μB per formula unit, has a gap that is 0.06 eV narrower.", "The electrons with a U may settle in several states, and this is the lowest that a search found in this cell."]}, "run_times": {"this_property": ["Our DFT code, r²SCAN+U+rVV10 single point with density of states (18 atoms, 60 k-points, 450-point k-mesh for the density of states, spin-polarised): 2.6 min on 16 vCPUs (Intel Xeon)."]}}